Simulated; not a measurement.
{"formula": "Sc2Pt4SnSi", "space_group": "Amm2", "property": "Mössbauer parameters", "of": {"nucleus": "119Sn"}, "method": {"name": "r²SCAN", "program": "dft", "known_error": "In our tests its isomer shifts missed 27 measured ones by 0.12 mm/s on average, and its splittings were typically a quarter off, and too large for tin(II)."}, "notes": ["The parameters are for atoms at rest. Velocities are for the γ ray of 23.87 keV. The splitting has the sign of eQVzz, for the excited level's tabulated quadrupole moment Q of −132 mb (Stone, IAEA, INDC(NDS)-0833, 2021).", "The isomer shift is against CaSnO₃ or SnO₂, from the density at the nucleus by a straight line that is fitted to the measured shifts of 27 sites. How well it ranks similar crystals hasn't been tested.", "Spin–orbit coupling is left out, which can move the gradients at and beside Pt and Sn. In our tests it moved some heavy elements' by next to nothing, and Bi's in Bi₂Se₃ by over half."], "values": {"sites": {"Sn": {"isomer_shift_mm_per_s": 1.58, "quadrupole_splitting_mm_per_s": -1.06, "Vzz_1e21_V_per_m2": 12.5, "asymmetry": 0.37, "Vzz_axis": "along b"}}}, "structure": {"cell": {"a": 7.214, "b": 3.59, "c": 10.671}, "sites": [["Sc", "2a", 0, 0, 0], ["Sc", "2b", 0.5, 0, 0.069], ["Pt", "4c", 0.2185, 0, 0.6583], ["Pt", "4c", 0.3113, 0, 0.4019], ["Sn", "2a", 0, 0, 0.2744], ["Si", "2b", 0.5, 0, 0.7938]], "relaxed_in": "r²SCAN", "starting_structure": "a calculated one from the Open Quantum Materials Database"}, "ground_state": {"method": "r²SCAN", "program": "dft", "energy_above_hull_meV_per_atom": 90, "magnetic_order": "none"}, "notes_on_the_results": {"notes": ["By Löwdin's projections, Sn's valence shell holds 1.42 s and 3.04 p electrons, of which the p orbital along the axis of Vzz holds 0.90 electrons, and the two across it 1.07 each on average. These counts move charge from anions to cations, so they compare only between sites with like neighbours, and to about 0.03 electron. In our tests an imbalance of under 0.2 electron followed the gradient poorly. In a few test crystals an s electron was worth about +3.6 mm/s of shift, and a p electron −0.4."]}, "run_times": {"this_property": ["r²SCAN single point with electric field gradients, 2 runs (8 atoms): 19 s (1,296 k-points) and 29 s (3,024 k-points) on 16 vCPUs.", "r²SCAN single point (8 atoms, 750 k-points): 61 s on 4 vCPUs (Intel Xeon).", "Together these used 17 vCPU-minutes."]}}